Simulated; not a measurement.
{"formula": "Y3Ru2Sn7", "space_group": "Cmmm", "property": "orbital make-up of the electronic states", "method": {"name": "r²SCAN, with Löwdin's projections of the states", "program": "our DFT code", "known_error": "In our tests on 61 crystals, our DFT code and VASP agreed within 0.05 eV on a centre and 1 point on a share nine times in ten, but another choice of orbitals often changes a share by 10 to 60% of itself, and typically moves a centre by 0.1 eV, or by 0.3 for an early metal's d and 0.7 for a metal's p."}, "notes": ["Our DFT code projects the states on free atoms' orbitals, made orthogonal by Löwdin's method, and our own script averages over energy, so counts and shares are approximate.", "A shell's centre is the mean energy of the middle 80% of its filled states, over all its element's atoms, and its marks are the means around their 10% and 90% points. Its count includes its share of the bonds, so a formally empty shell has one too.", "Energies are from the Fermi level, and states are counted down to −12 eV, or −17 for Y 4d, Sn 5s and Sn 5p. A shell may have gaps between its marks, so its centre is a mean and needn't be a level. Weight in a distant band can pull a mark far out, and the centre too.", "Densities of states are of both spins, and are converged to about 5%, except beside narrow peaks and in dips. Those at the Fermi level are averaged over about 0.1 eV, so beside a steep edge they take in its tail.", "The rest of the states lies in shells that aren't named, such as most elements' outer s, or in no orbital, as between the atoms. Most metals' empty p shells aren't projected on, so their neighbours' counts and shares take in part of that weight.", "The d shell of Y is wide enough to take in part of the neighbours' states, so its weight in the filled states and at the Fermi level can be too high.", "These states are calculated without spin–orbit coupling, which would split Sn 5p."], "values": {"filled_shells": {"Y 4d": {"electrons_per_atom": 2.1, "centre_eV": -2.33, "lower_mark_eV": -7.2, "upper_mark_eV": -0.4}, "Ru 4d": {"electrons_per_atom": 7.6, "centre_eV": -2.32, "lower_mark_eV": -4.4, "upper_mark_eV": -0.8}, "Sn 5s": {"electrons_per_atom": 1.4, "centre_eV": -7.68, "lower_mark_eV": -9.9, "upper_mark_eV": -3.4}, "Sn 5p": {"electrons_per_atom": 2.7, "centre_eV": -3.15, "lower_mark_eV": -7.1, "upper_mark_eV": -0.8}}, "states_at_the_fermi_level_per_eV_per_atom": 0.56, "mean_states_per_eV_per_atom_in_ranges_from_the_fermi_level": {"−1.5 to 0 eV": 0.66, "−0.3 to 0 eV": 0.48, "0 to 0.3 eV": 0.56, "0 to 1.5 eV": 0.41}, "shares_at_the_fermi_level_percent": {"Sn 5p": 33, "Y 4d": 29, "Ru 4d": 26, "Sn 5s": 7, "the rest": 5}, "states_at_the_fermi_level_per_eV_per_atom_of_its_element": {"Y 4d": 0.64, "Ru 4d": 0.87, "Sn 5s": 0.067, "Sn 5p": 0.32}}, "structure": {"cell": {"a": 4.704, "b": 27.452, "c": 4.514}, "sites": [["Y", "2a", 0, 0, 0], ["Y", "4j", 0, 0.3178, 0.5], ["Ru", "4i", 0, 0.1281, 0], ["Sn", "2c", 0.5, 0, 0.5], ["Sn", "4i", 0, 0.2204, 0], ["Sn", "4i", 0, 0.4116, 0], ["Sn", "4j", 0, 0.0846, 0.5]], "relaxed_in": "r²SCAN", "starting_structure": "a calculated one from the Alexandria database"}, "ground_state": {"method": "r²SCAN", "program": "our DFT code", "energy_above_hull_meV_per_atom": 95, "magnetic_order": "none"}, "notes_on_the_results": {"notes": ["Within 1.5 eV of the Fermi level the density of states, per eV and atom and averaged over about 0.1 eV, is highest (0.98) at −1.40 eV. Within 1.5 eV of the Fermi level it is lowest (0.25) at +1.05 eV."]}, "run_times": {"this_property": ["Our DFT code, r²SCAN single point with density of states (12 atoms, 8×8×8 k-mesh, 2,940-point k-mesh for the density of states): 96 s on 16 vCPUs (Intel Xeon)."]}}